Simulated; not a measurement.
{"series": "Wet etching of Ge(OH)₃–OSiH₃, with 4 further water molecules", "what_changes": "the etchant", "about": "These values are gathered from the members' own records, and the series may have further members that aren't given here. A pair of members is compared in the methods that have both. The methods disagree on it if two put it in opposite orders, each by more than any stated margin, and it's otherwise too close to tell if one is within that margin. Signs are counted likewise. A percentage is null where the mean size is within the margin. Agreement between methods doesn't show that they're right.", "quantities": [{"quantity": "the free-energy barrier at 25 °C, in kJ/mol, as the largest rise from the separate reactants, their complex or an intermediate", "methods_and_checks": ["Each cluster is a free molecule, whose name gives the bond that breaks after a dash, or as atoms 1 and 2 of its SMILES, and one step's rate isn't a film's etch rate. The functionals' values are def2-TZVPD single points by PySCF 2.15.1, in SMD water unless another continuum is named, on B3LYP-D4's structures, which a learned potential proposed, and with B3LYP-D4's vibrations. Any CCSD(T) is Psi4 1.11's DLPNO, with MP2's correction to the basis limit and ωB97M-V's solvation. The separate reactants are the cluster alone, and the etchant with its waters, each at 1 mol/L but for water, which is pure. Every method's barrier is along the path whose top is the lowest found by ωB97M-V, though it may start from a minimum beside that path, and every method's highest free energy is on that same path, which needn't be the lowest by the other methods. These calculations missed their check against measurements. ωB97M-V's barriers are 13 kJ/mol (17%) off on average for molecules in water, and order 49 of 53 clearly different pairs rightly, but its differences are about as far off as the measured ones are large. Against films' etch rates it's 27 kJ/mol (30%) off for Si, Ge and their compounds, and 44 (54%) too low for metals' oxides. It orders only 24 of 35 clear pairs of films rightly, and wrongly makes nitride faster than silica in dilute HF, and Ge slower than Si in H₂O₂.", {"for": ["OH⁻", "H₃O⁺ (hydrolysis)"], "about": "Water's own path also runs in such a bath, so a barrier above water's doesn't mean that this etchant slows the step."}, {"for": ["H₃O⁺ (hydrolysis)"], "about": "H₃O⁺ has to stay beside the bond, and one of its own few waters attacks, so its barrier is probably higher than in a bath. "}], "members": [{"member": "water", "note": "Associative.", "ωB97M-V": 52.9, "PBE0-D3(BJ)": 49.0, "r²SCAN-D4": 35.7, "LC-ωPBE-D3(BJ)": 56.7, "ωB97M-V in C-PCM": 60.4}, {"member": "OH⁻", "note": "Associative.", "ωB97M-V": 28.7, "PBE0-D3(BJ)": 29.7, "r²SCAN-D4": 24.9, "LC-ωPBE-D3(BJ)": 29.1, "ωB97M-V in C-PCM": 28.1}, {"member": "H₃O⁺ (hydrolysis)", "note": "Associative.", "ωB97M-V": 52.9, "PBE0-D3(BJ)": 52.0, "r²SCAN-D4": 45.6, "LC-ωPBE-D3(BJ)": 58.0, "ωB97M-V in C-PCM": 57.6}, {"member": "HF", "note": "Associative.", "ωB97M-V": 38.9, "PBE0-D3(BJ)": 39.1, "r²SCAN-D4": 30.4, "LC-ωPBE-D3(BJ)": 44.4, "ωB97M-V in C-PCM": 38.0}, {"member": "F⁻", "note": "Associative.", "ωB97M-V": 71.4, "PBE0-D3(BJ)": 67.8, "r²SCAN-D4": 55.7, "LC-ωPBE-D3(BJ)": 80.4, "ωB97M-V in C-PCM": 56.0}, {"member": "HF₂⁻", "note": "Associative.", "ωB97M-V": 44.0, "PBE0-D3(BJ)": 48.5, "r²SCAN-D4": 35.1, "LC-ωPBE-D3(BJ)": 52.2, "ωB97M-V in C-PCM": 34.1}, {"member": "H₃PO₄", "note": "Associative.", "ωB97M-V": 49.3, "PBE0-D3(BJ)": 45.6, "r²SCAN-D4": 38.9, "LC-ωPBE-D3(BJ)": 49.2, "ωB97M-V in C-PCM": 52.2}], "agreement": {"margin": 4.0, "all methods": {"on_each_member's_sign": {"agree": 7, "disagree": 0}, "on_each_pair's_order": {"agree": 11, "disagree": 1, "too_close_to_tell": 9}}, "PBE0-D3(BJ) against ωB97M-V": {"on_each_member's_sign": {"agree": 7, "disagree": 0}, "on_each_pair's_order": {"agree": 15, "disagree": 0, "too_close_to_tell": 6}, "mean_difference": -0.914, "mean_absolute_difference_as_percent_of_the_mean_size": 5.3, "mean_absolute_difference_in_changes_between_members_as_percent_of_their_mean_size": 23.3}, "r²SCAN-D4 against ωB97M-V": {"on_each_member's_sign": {"agree": 7, "disagree": 0}, "on_each_pair's_order": {"agree": 16, "disagree": 0, "too_close_to_tell": 5}, "mean_difference": -10.3, "mean_absolute_difference_as_percent_of_the_mean_size": 21.2, "mean_absolute_difference_in_changes_between_members_as_percent_of_their_mean_size": 35.7}, "LC-ωPBE-D3(BJ) against ωB97M-V": {"on_each_member's_sign": {"agree": 7, "disagree": 0}, "on_each_pair's_order": {"agree": 17, "disagree": 0, "too_close_to_tell": 4}, "mean_difference": 4.56, "mean_absolute_difference_as_percent_of_the_mean_size": 9.5, "mean_absolute_difference_in_changes_between_members_as_percent_of_their_mean_size": 27.0}, "ωB97M-V in C-PCM against ωB97M-V": {"on_each_member's_sign": {"agree": 7, "disagree": 0}, "on_each_pair's_order": {"agree": 14, "disagree": 1, "too_close_to_tell": 6}, "mean_difference": -1.67, "mean_absolute_difference_as_percent_of_the_mean_size": 12.4, "mean_absolute_difference_in_changes_between_members_as_percent_of_their_mean_size": 61.6}}}, {"quantity": "the path's highest free energy above the separate reactants at 25 °C, in kJ/mol", "methods_and_checks": ["Each cluster is a free molecule, whose name gives the bond that breaks after a dash, or as atoms 1 and 2 of its SMILES, and one step's rate isn't a film's etch rate. The functionals' values are def2-TZVPD single points by PySCF 2.15.1, in SMD water unless another continuum is named, on B3LYP-D4's structures, which a learned potential proposed, and with B3LYP-D4's vibrations. Any CCSD(T) is Psi4 1.11's DLPNO, with MP2's correction to the basis limit and ωB97M-V's solvation. The separate reactants are the cluster alone, and the etchant with its waters, each at 1 mol/L but for water, which is pure. Every method's barrier is along the path whose top is the lowest found by ωB97M-V, though it may start from a minimum beside that path, and every method's highest free energy is on that same path, which needn't be the lowest by the other methods. These calculations missed their check against measurements. ωB97M-V's barriers are 13 kJ/mol (17%) off on average for molecules in water, and order 49 of 53 clearly different pairs rightly, but its differences are about as far off as the measured ones are large. Against films' etch rates it's 27 kJ/mol (30%) off for Si, Ge and their compounds, and 44 (54%) too low for metals' oxides. It orders only 24 of 35 clear pairs of films rightly, and wrongly makes nitride faster than silica in dilute HF, and Ge slower than Si in H₂O₂.", {"for": ["OH⁻", "H₃O⁺ (hydrolysis)"], "about": "Water's own path also runs in such a bath, so a barrier above water's doesn't mean that this etchant slows the step."}, {"for": ["H₃O⁺ (hydrolysis)"], "about": "H₃O⁺ has to stay beside the bond, and one of its own few waters attacks, so its barrier is probably higher than in a bath. "}], "members": [{"member": "water", "ωB97M-V": 52.9, "PBE0-D3(BJ)": 49.0, "r²SCAN-D4": 35.7, "LC-ωPBE-D3(BJ)": 56.7, "ωB97M-V in C-PCM": 60.4}, {"member": "OH⁻", "ωB97M-V": 20.0, "PBE0-D3(BJ)": 21.1, "r²SCAN-D4": 11.3, "LC-ωPBE-D3(BJ)": 29.1, "ωB97M-V in C-PCM": 4.8}, {"member": "H₃O⁺ (hydrolysis)", "ωB97M-V": 52.9, "PBE0-D3(BJ)": 52.0, "r²SCAN-D4": 45.6, "LC-ωPBE-D3(BJ)": 58.0, "ωB97M-V in C-PCM": 57.6}, {"member": "HF", "ωB97M-V": 38.9, "PBE0-D3(BJ)": 39.1, "r²SCAN-D4": 29.1, "LC-ωPBE-D3(BJ)": 44.4, "ωB97M-V in C-PCM": 38.0}, {"member": "F⁻", "ωB97M-V": 71.4, "PBE0-D3(BJ)": 67.8, "r²SCAN-D4": 55.7, "LC-ωPBE-D3(BJ)": 80.4, "ωB97M-V in C-PCM": 56.0}, {"member": "HF₂⁻", "ωB97M-V": 44.0, "PBE0-D3(BJ)": 48.5, "r²SCAN-D4": 34.5, "LC-ωPBE-D3(BJ)": 52.2, "ωB97M-V in C-PCM": 34.1}, {"member": "H₃PO₄", "ωB97M-V": 49.3, "PBE0-D3(BJ)": 45.6, "r²SCAN-D4": 38.9, "LC-ωPBE-D3(BJ)": 49.2, "ωB97M-V in C-PCM": 52.2}], "agreement": {"margin": 4.0, "all methods": {"on_each_member's_sign": {"agree": 7, "disagree": 0}, "on_each_pair's_order": {"agree": 11, "disagree": 1, "too_close_to_tell": 9}}, "PBE0-D3(BJ) against ωB97M-V": {"on_each_member's_sign": {"agree": 7, "disagree": 0}, "on_each_pair's_order": {"agree": 15, "disagree": 0, "too_close_to_tell": 6}, "mean_difference": -0.9, "mean_absolute_difference_as_percent_of_the_mean_size": 5.4, "mean_absolute_difference_in_changes_between_members_as_percent_of_their_mean_size": 20.2}, "r²SCAN-D4 against ωB97M-V": {"on_each_member's_sign": {"agree": 7, "disagree": 0}, "on_each_pair's_order": {"agree": 17, "disagree": 0, "too_close_to_tell": 4}, "mean_difference": -11.2, "mean_absolute_difference_as_percent_of_the_mean_size": 23.9, "mean_absolute_difference_in_changes_between_members_as_percent_of_their_mean_size": 23.3}, "LC-ωPBE-D3(BJ) against ωB97M-V": {"on_each_member's_sign": {"agree": 7, "disagree": 0}, "on_each_pair's_order": {"agree": 17, "disagree": 0, "too_close_to_tell": 4}, "mean_difference": 5.8, "mean_absolute_difference_as_percent_of_the_mean_size": 12.4, "mean_absolute_difference_in_changes_between_members_as_percent_of_their_mean_size": 21.5}, "ωB97M-V in C-PCM against ωB97M-V": {"on_each_member's_sign": {"agree": 7, "disagree": 0}, "on_each_pair's_order": {"agree": 14, "disagree": 1, "too_close_to_tell": 6}, "mean_difference": -3.76, "mean_absolute_difference_as_percent_of_the_mean_size": 17.2, "mean_absolute_difference_in_changes_between_members_as_percent_of_their_mean_size": 63.5}}}, {"quantity": "the free energy of the whole reaction with the neutral reagent, between separate molecules with no explicit water at 25 °C, in kJ/mol", "methods_and_checks": ["Each cluster is a free molecule, whose name gives the bond that breaks after a dash, or as atoms 1 and 2 of its SMILES, and one step's rate isn't a film's etch rate. The functionals' values are def2-TZVPD single points by PySCF 2.15.1, in SMD water unless another continuum is named, on B3LYP-D4's structures, which a learned potential proposed, and with B3LYP-D4's vibrations. Any CCSD(T) is Psi4 1.11's DLPNO, with MP2's correction to the basis limit and ωB97M-V's solvation. The separate reactants are the cluster alone, and the etchant with its waters, each at 1 mol/L but for water, which is pure.", "Against eight measured equilibria, ωB97M-V's net reactions are 28 kJ/mol (109%) too favourable for the four in which HF replaces a borate's OH, and 6 (47%) off on average for the rest.", {"for": ["HF"], "about": "Against the NBS tables (Wagman et al., J. Phys. Chem. Ref. Data 11, Suppl. 2, 1982), ωB97M-V in SMD hydrates a lone HF 14 kJ/mol (43%) too weakly, and a water 4 kJ/mol (16%) too strongly, which by itself makes the side with HF too high."}], "members": [{"member": "water", "ωB97M-V": 0.3, "PBE0-D3(BJ)": 0.3, "r²SCAN-D4": -0.8, "LC-ωPBE-D3(BJ)": 1.9, "CCSD(T)": 1.5, "ωB97M-V in C-PCM": 1.9}, {"member": "HF", "ωB97M-V": -21.6, "PBE0-D3(BJ)": -20.3, "r²SCAN-D4": -24.2, "LC-ωPBE-D3(BJ)": -19.8, "CCSD(T)": -17.1, "ωB97M-V in C-PCM": -17.2}, {"member": "H₃PO₄", "ωB97M-V": 6.5, "PBE0-D3(BJ)": 6.0, "r²SCAN-D4": 6.7, "LC-ωPBE-D3(BJ)": 7.1, "CCSD(T)": 7.7, "ωB97M-V in C-PCM": 9.4}], "agreement": {"margin": 4.0, "all methods": {"on_each_member's_sign": {"agree": 2, "disagree": 0, "too_close_to_tell": 1}, "on_each_pair's_order": {"agree": 3, "disagree": 0}}, "PBE0-D3(BJ) against ωB97M-V": {"on_each_member's_sign": {"agree": 2, "disagree": 0, "too_close_to_tell": 1}, "on_each_pair's_order": {"agree": 3, "disagree": 0}, "mean_difference": 0.267, "mean_absolute_difference_as_percent_of_the_mean_size": 6.3, "mean_absolute_difference_in_changes_between_members_as_percent_of_their_mean_size": 6.4}, "r²SCAN-D4 against ωB97M-V": {"on_each_member's_sign": {"agree": 2, "disagree": 0, "too_close_to_tell": 1}, "on_each_pair's_order": {"agree": 3, "disagree": 0}, "mean_difference": -1.17, "mean_absolute_difference_as_percent_of_the_mean_size": 13.7, "mean_absolute_difference_in_changes_between_members_as_percent_of_their_mean_size": 10.0}, "LC-ωPBE-D3(BJ) against ωB97M-V": {"on_each_member's_sign": {"agree": 2, "disagree": 0, "too_close_to_tell": 1}, "on_each_pair's_order": {"agree": 3, "disagree": 0}, "mean_difference": 1.33, "mean_absolute_difference_as_percent_of_the_mean_size": 14.1, "mean_absolute_difference_in_changes_between_members_as_percent_of_their_mean_size": 4.3}, "CCSD(T) against ωB97M-V": {"on_each_member's_sign": {"agree": 2, "disagree": 0, "too_close_to_tell": 1}, "on_each_pair's_order": {"agree": 3, "disagree": 0}, "mean_difference": 2.3, "mean_absolute_difference_as_percent_of_the_mean_size": 24.3, "mean_absolute_difference_in_changes_between_members_as_percent_of_their_mean_size": 11.7}, "ωB97M-V in C-PCM against ωB97M-V": {"on_each_member's_sign": {"agree": 2, "disagree": 0, "too_close_to_tell": 1}, "on_each_pair's_order": {"agree": 3, "disagree": 0}, "mean_difference": 2.97, "mean_absolute_difference_as_percent_of_the_mean_size": 31.3, "mean_absolute_difference_in_changes_between_members_as_percent_of_their_mean_size": 10.0}}}]}